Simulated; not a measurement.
{"series": "The ions of RuBrₙ(CO)4, in the gas", "what_changes": "the number of Br ligands, n", "about": "These values are gathered from the members' own records, and the series may have further members that aren't given here. A pair of members is compared in the methods that have both. The methods disagree on it if two put it in opposite orders, each by more than any stated margin, and it's otherwise too close to tell if one is within that margin. Signs are counted likewise. A percentage is null where the mean size is within the margin. Agreement between methods doesn't show that they're right.", "quantities": [{"quantity": "the vertical ionisation energy, in eV", "methods_and_checks": ["Single points in PySCF, in a triple-zeta basis with diffuse functions (quadruple zeta for CCSD(T)), on ωB97X-D3(BJ) structures, with a shared spin–orbit shift and, unless the value is vertical, zero-point energy. A member may never have been made. The check that follows covers only the members that are marked as within it. On 24 measured vertical ionisation energies of transition metals' compounds (d⁰ and d¹⁰ halides and oxides, metallocenes and two carbonyls), ωB97M-V is off by a mean of 0.22 eV (2.3%), which passes the limit of 5% that was set beforehand, as do its trends."], "members": [{"member": "Ru(CO)4", "ωB97M-V": 8.12, "PBE0-D3(BJ)": 8.32, "r²SCAN-D4": 8.47, "B2GP-PLYP-D3(BJ)": 8.61, "CCSD(T)": 8.35}, {"member": "RuBr(CO)4", "ωB97M-V": 7.81, "PBE0-D3(BJ)": 7.89, "r²SCAN-D4": 7.9, "B2GP-PLYP-D3(BJ)": 7.9}, {"member": "RuBr2(CO)4", "ωB97M-V": 9.19, "PBE0-D3(BJ)": 9.02, "r²SCAN-D4": 8.91, "B2GP-PLYP-D3(BJ)": 9.24}], "agreement": {"margin": 0.05, "all methods": {"on_each_member's_sign": {"agree": 3, "disagree": 0}, "on_each_pair's_order": {"agree": 3, "disagree": 0}}, "PBE0-D3(BJ) against ωB97M-V": {"on_each_member's_sign": {"agree": 3, "disagree": 0}, "on_each_pair's_order": {"agree": 3, "disagree": 0}, "mean_difference": 0.0367, "mean_absolute_difference_as_percent_of_the_mean_size": 1.8, "mean_absolute_difference_in_changes_between_members_as_percent_of_their_mean_size": 26.8}, "r²SCAN-D4 against ωB97M-V": {"on_each_member's_sign": {"agree": 3, "disagree": 0}, "on_each_pair's_order": {"agree": 3, "disagree": 0}, "mean_difference": 0.0533, "mean_absolute_difference_as_percent_of_the_mean_size": 2.9, "mean_absolute_difference_in_changes_between_members_as_percent_of_their_mean_size": 45.7}, "B2GP-PLYP-D3(BJ) against ωB97M-V": {"on_each_member's_sign": {"agree": 3, "disagree": 0}, "on_each_pair's_order": {"agree": 3, "disagree": 0}, "mean_difference": 0.21, "mean_absolute_difference_as_percent_of_the_mean_size": 2.5, "mean_absolute_difference_in_changes_between_members_as_percent_of_their_mean_size": 31.9}}}, {"quantity": "the adiabatic ionisation energy, in eV", "methods_and_checks": ["Single points in PySCF, in a triple-zeta basis with diffuse functions (quadruple zeta for CCSD(T)), on ωB97X-D3(BJ) structures, with a shared spin–orbit shift and, unless the value is vertical, zero-point energy. A member may never have been made. Each ion has the lowest form that any start reached. Other isomers weren't searched for, and may lie lower. The check that follows covers only the members that are marked as within it. On 23 measured adiabatic ionisation energies of transition metals' compounds (small oxides, carbonyls, Cp compounds and three monofluorides), ωB97M-V is off by a mean of 0.22 eV (2.9%), which passes the limit of 5% that was set beforehand, as do its trends."], "members": [{"member": "Ru(CO)4", "ωB97M-V": 7.14, "PBE0-D3(BJ)": 7.47, "r²SCAN-D4": 7.72, "B2GP-PLYP-D3(BJ)": 7.79, "CCSD(T)": 7.47}, {"member": "RuBr(CO)4", "ωB97M-V": 7.5, "PBE0-D3(BJ)": 7.61, "r²SCAN-D4": 7.7, "B2GP-PLYP-D3(BJ)": 7.62}, {"member": "RuBr2(CO)4", "ωB97M-V": 8.62, "PBE0-D3(BJ)": 8.58, "r²SCAN-D4": 8.64, "B2GP-PLYP-D3(BJ)": 8.71}], "agreement": {"margin": 0.05, "all methods": {"on_each_member's_sign": {"agree": 3, "disagree": 0}, "on_each_pair's_order": {"agree": 2, "disagree": 1}}, "PBE0-D3(BJ) against ωB97M-V": {"on_each_member's_sign": {"agree": 3, "disagree": 0}, "on_each_pair's_order": {"agree": 3, "disagree": 0}, "mean_difference": 0.133, "mean_absolute_difference_as_percent_of_the_mean_size": 2.1, "mean_absolute_difference_in_changes_between_members_as_percent_of_their_mean_size": 25.0}, "r²SCAN-D4 against ωB97M-V": {"on_each_member's_sign": {"agree": 3, "disagree": 0}, "on_each_pair's_order": {"agree": 2, "disagree": 0, "too_close_to_tell": 1}, "mean_difference": 0.267, "mean_absolute_difference_as_percent_of_the_mean_size": 3.4, "mean_absolute_difference_in_changes_between_members_as_percent_of_their_mean_size": 37.8}, "B2GP-PLYP-D3(BJ) against ωB97M-V": {"on_each_member's_sign": {"agree": 3, "disagree": 0}, "on_each_pair's_order": {"agree": 2, "disagree": 1}, "mean_difference": 0.287, "mean_absolute_difference_as_percent_of_the_mean_size": 3.7, "mean_absolute_difference_in_changes_between_members_as_percent_of_their_mean_size": 37.8}}}, {"quantity": "the adiabatic electron affinity, in eV", "methods_and_checks": ["Single points in PySCF, in a triple-zeta basis with diffuse functions (quadruple zeta for CCSD(T)), on ωB97X-D3(BJ) structures, with a shared spin–orbit shift and, unless the value is vertical, zero-point energy. A member may never have been made. Each ion has the lowest form that any start reached. Other isomers weren't searched for, and may lie lower. The check that follows covers only the members that are marked as within it. On 36 measured adiabatic electron affinities of transition metals' compounds (mostly oxides and carbonyls, with only two halides), ωB97M-V is off by a mean of 0.20 eV (9.8%), which passes the limit of 12% that was set beforehand, as do its trends."], "members": [{"member": "Ru(CO)4", "ωB97M-V": 1.7, "PBE0-D3(BJ)": 1.93, "r²SCAN-D4": 2.12, "B2GP-PLYP-D3(BJ)": 1.96, "CCSD(T)": 1.79}, {"member": "RuBr(CO)4", "ωB97M-V": 2.67, "PBE0-D3(BJ)": 2.79, "r²SCAN-D4": 2.91, "B2GP-PLYP-D3(BJ)": 3.07}, {"member": "RuBr2(CO)4", "note": "RuBr2(CO)4⁻ has 1 stretched or broken Ru–C bond (3.51 Å). Without the long bond, its pieces are C3Br2O3Ru (Hirshfeld charge -0.93) and CO (Hirshfeld charge -0.07). So this value isn't comparable with an intact ion's. The methods disagree on the form of RuBr2(CO)4⁻: another is lower in r²SCAN-D4, by up to 0.11 eV.", "ωB97M-V": 1.69, "PBE0-D3(BJ)": 1.72, "r²SCAN-D4": 1.8, "B2GP-PLYP-D3(BJ)": 1.77}], "agreement": {"margin": 0.05, "all methods": {"on_each_member's_sign": {"agree": 3, "disagree": 0}, "on_each_pair's_order": {"agree": 2, "disagree": 0, "too_close_to_tell": 1}}, "PBE0-D3(BJ) against ωB97M-V": {"on_each_member's_sign": {"agree": 3, "disagree": 0}, "on_each_pair's_order": {"agree": 2, "disagree": 0, "too_close_to_tell": 1}, "mean_difference": 0.127, "mean_absolute_difference_as_percent_of_the_mean_size": 6.3, "mean_absolute_difference_in_changes_between_members_as_percent_of_their_mean_size": 20.4}, "r²SCAN-D4 against ωB97M-V": {"on_each_member's_sign": {"agree": 3, "disagree": 0}, "on_each_pair's_order": {"agree": 2, "disagree": 0, "too_close_to_tell": 1}, "mean_difference": 0.257, "mean_absolute_difference_as_percent_of_the_mean_size": 12.7, "mean_absolute_difference_in_changes_between_members_as_percent_of_their_mean_size": 31.6}, "B2GP-PLYP-D3(BJ) against ωB97M-V": {"on_each_member's_sign": {"agree": 3, "disagree": 0}, "on_each_pair's_order": {"agree": 2, "disagree": 0, "too_close_to_tell": 1}, "mean_difference": 0.247, "mean_absolute_difference_as_percent_of_the_mean_size": 12.2, "mean_absolute_difference_in_changes_between_members_as_percent_of_their_mean_size": 32.7}}}, {"quantity": "the peak of the total cross section for ionisation by electrons, in Å²", "methods_and_checks": ["The binary-encounter-Bethe (BEB) model, on PySCF's Hartree–Fock orbitals with its threshold moved to DFT's ionisation energy, or on G₀W₀'s levels from ωB97X-D3(BJ). Both have core potentials beyond Ne. On 1 measured peak cross section of a transition metal's compound, BEB on Hartree–Fock's levels is off by 0.30 Å² (2.0%), but that is too few to judge."], "members": [{"member": "Ru(CO)4", "BEB on Hartree–Fock's levels": 15.4, "BEB on G₀W₀'s levels": 18.2}, {"member": "RuBr(CO)4", "BEB on Hartree–Fock's levels": 18.2, "BEB on G₀W₀'s levels": 21.6}, {"member": "RuBr2(CO)4", "BEB on Hartree–Fock's levels": 21.9, "BEB on G₀W₀'s levels": 25.7}], "agreement": {"BEB on G₀W₀'s levels against BEB on Hartree–Fock's levels": {"on_each_member's_sign": {"agree": 3, "disagree": 0}, "on_each_pair's_order": {"agree": 3, "disagree": 0}, "mean_difference": 3.33, "mean_absolute_difference_as_percent_of_the_mean_size": 18.0, "mean_absolute_difference_in_changes_between_members_as_percent_of_their_mean_size": 15.4}}}, {"quantity": "the mean static electronic polarisability, in Å³", "methods_and_checks": ["ωB97M-V without its VV10 term, in PySCF, with all electrons in x2c-TZVPPall and diffuse functions. The polarisability is the electronic part alone, from the dipole in small static fields. The check that follows covers only the members that are marked as within it. On 16 measured polarisabilities (of hydrides, halides, three metallocenes and OsO4), ωB97M-V is off by a mean of 0.31 Å³ (3.6%), which passes the limit of 6% that was set beforehand, as do its trends."], "members": [{"member": "Ru(CO)4", "ωB97M-V": 15.3}, {"member": "RuBr(CO)4", "ωB97M-V": 17.8}, {"member": "RuBr2(CO)4", "ωB97M-V": 20.4}]}]}